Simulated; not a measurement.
{"formula": "Eu2HoTaO6", "space_group": "P2_1/c", "property": "lattice thermal conductivity", "of": {"temperature_K": 600}, "method": {"name": "the phonons' Boltzmann equation with three-phonon, four-phonon and isotope scattering but none by spins, and wave-like tunnelling between branches, on forces from r²SCAN", "program": "Our DFT code, phono3py 4.13 and FourPhonon 1.3, with our own scripts for the force constants", "known_error": "In our test of r²SCAN near 300 K on 7 crystals with such strongly damped phonons, it was typically a factor of 1.4 from the measured value, and mostly too low. None of those was a metal or a magnet, or held hydrogen."}, "notes": ["The crystal is taken as perfectly ordered, and any mixing of its elements on one kind of site, as in a solid solution, would usually lower the conductivity, and greatly if their masses differ widely.", "The conductivity is a mean over directions, for the perfect lattice as it is at 0 K, whether or not that survives to this temperature.", "The force constants were fitted to the forces in 70 randomly displaced supercells, with Born charges found by perturbation theory in our DFT code with PBEsol+U, on the crystal as relaxed in that, with a U of 8.8 eV on Eu.", "The forces are those of the antiferromagnetic state that was calculated, at 0 K. Heat that the spins carry is left out, and so is their scattering of phonons. That scattering would lower the lattice's part, above all where the spins are disordered. In our test at 300 K, MnF₂, MnO and MnTe, and NiO and Fe₂O₃ with a U, came out at 0.7 to 1.4 times their measured conductivities, but Cr₂O₃ at 3.4 times.", "The strongest bonds set the cubic forces' share, which says little of a loosely held atom.", "The carriers' medians are weighted by the heat that each mode carries, and that of the free path needn't be the product of the other two. These medians follow whichever modes still carry the heat, so more scattering can raise them.", "Branches are counted from the lowest at each wavevector.", "The phonons' mesh has 315 wavevectors, and a listed mode's share of the heat is that of all its equivalent wavevectors together. The modes nearest Γ also stand for the longer waves that the mesh misses, so their shares, and those of the lowest frequencies, depend on the mesh.", "Tunnelling between branches is in the conductivity, and is left out of the shares of the heat and of the medians.", "The 4f levels of Ho, which scatter phonons and hold heat in a real crystal, are left out.", "The heat capacity and the diffusivity too are the vibrations' alone.", "Wavevectors q are in the reciprocal axes of the conventional cell.", "Our tests of these vibrations against measurement had no crystal with a partly filled 4f shell in the core.", "The remaining notes are on the crystal's structure and ground state.", "Ho is calculated as trivalent, with its 4f electrons held in the core, so their moment and levels are left out. Its PAW file is pslibrary's, regenerated with an added f projector that was set by agreement with VASP.", "r²SCAN can make the volume of a compound of divalent Eu 5% too small.", "r²SCAN puts europium's filled 4f states too high, so the real gap may be much wider than r²SCAN's.", "r²SCAN can choose the wrong magnetic order, or give one to a crystal that really has none."], "caution": "Some of these results are doubtful; see the notes after them.", "values": {"conductivity_W_per_m_K": 2.1, "conductivity_by_axis_W_per_m_K": {"a": 2.1, "b": 2.1, "c": 2.2}, "isotopically_pure_conductivity_W_per_m_K": 2.2, "conductivity_in_100_nm_grains_W_per_m_K": 1.8, "conductivity_by_axis_within_one_100_nm_grain_W_per_m_K": {"a": 1.8, "b": 1.8, "c": 1.8}, "frequency_below_which_heat_is_carried_in_100_nm_grains_cm-1": {"50%": 60, "90%": 255}, "percent_of_heat_by_the_lowest_three_branches_in_100_nm_grains": 57, "lattice_thermal_diffusivity_mm2_per_s": 0.76, "isochoric_heat_capacity_MJ_per_m3_K": 2.84, "heat_carriers": {"median_free_path_nm": 16, "median_speed_km_per_s": 2.4, "median_lifetime_ps": 6.0, "percent_of_heat_capacity_that_carries_half_the_heat": 0.45}, "frequency_below_which_heat_is_carried_cm-1": {"50%": 51, "90%": 169}, "percent_of_heat_by_frequency_cm-1": {"0 to 50": 49, "50 to 100": 23, "100 to 150": 16, "150 to 200": 3, "200 to 250": 1, "250 to 300": 1, "300 to 350": 1, "350 to 400": 1, "over 400": 4}, "percent_of_heat_by_branch": {"1": 20, "2": 19, "3": 27, "4": 1, "5": 1, "6": 1, "7 to 60": 31}, "modes_that_carry_the_most_heat": [{"branch": 3, "at": "q = (1/9, 0, −1/5)", "equivalent_wavevectors": 2, "frequency_cm-1": 39, "speed_km_per_s": 5.1, "lifetime_ps": 19, "percent_of_heat": 4.9}, {"branch": 3, "at": "q = (0, 1/7, 0)", "equivalent_wavevectors": 2, "frequency_cm-1": 42, "speed_km_per_s": 4.9, "lifetime_ps": 14, "percent_of_heat": 4.1}, {"branch": 3, "at": "q = (1/9, 0, 0)", "equivalent_wavevectors": 2, "frequency_cm-1": 40, "speed_km_per_s": 4.8, "lifetime_ps": 17, "percent_of_heat": 4.0}, {"branch": 3, "at": "q = (0, 0, 1/5)", "equivalent_wavevectors": 2, "frequency_cm-1": 44, "speed_km_per_s": 5.2, "lifetime_ps": 12, "percent_of_heat": 3.6}, {"branch": 3, "at": "q = (0, 1/7, 1/5)", "equivalent_wavevectors": 4, "frequency_cm-1": 60, "speed_km_per_s": 4.8, "lifetime_ps": 8.0, "percent_of_heat": 3.5}, {"branch": 3, "at": "q = (1/9, 1/7, −1/5)", "equivalent_wavevectors": 4, "frequency_cm-1": 58, "speed_km_per_s": 4.7, "lifetime_ps": 7.0, "percent_of_heat": 2.9}, {"branch": 3, "at": "q = (1/9, 1/7, 0)", "equivalent_wavevectors": 4, "frequency_cm-1": 60, "speed_km_per_s": 4.7, "lifetime_ps": 5.6, "percent_of_heat": 2.4}, {"branch": 1, "at": "q = (0, 1/7, 0)", "equivalent_wavevectors": 2, "frequency_cm-1": 23, "speed_km_per_s": 2.6, "lifetime_ps": 23, "percent_of_heat": 1.9}], "heat_capacity_weighted_anharmonic_linewidth_percent_of_frequency": 6.5, "cubic_forces_at_classical_thermal_displacements_percent_of_harmonic": 23, "four_phonon_percent_of_heat_carrying_phonons_scattering": 13, "tunnelling_percent_of_conductivity": 26}, "structure": {"cell": {"a": 5.75, "b": 5.871, "c": 9.983, "beta": 124.93}, "sites": [["Eu", "4e", 0.2621, 0.0456, 0.7497], ["Ho", "2a", 0, 0, 0], ["Ta", "2d", 0.5, 0, 0.5], ["O", "4e", 0.1738, 0.0275, 0.2649], ["O", "4e", 0.2694, 0.6962, 0.0464], ["O", "4e", 0.3582, 0.2233, 0.0509]], "relaxed_in": "r²SCAN", "starting_structure": "a calculated one from the Materials Project"}, "ground_state": {"method": "r²SCAN", "program": "our DFT code", "energy_above_hull_meV_per_atom": 0, "magnetic_order_without_the_4f_moments_of_Ho": "antiferromagnetic"}, "notes_on_the_results": {"notes": ["The conductivity would be 11% higher without four-phonon scattering, and unchanged in the relaxation-time approximation.", "Our own correction for the longest sound waves, which phono3py's mesh samples poorly, gives 13% of the conductivity.", "The grains' walls are taken to scatter every phonon. The conductivity in grains includes 0.57 W/(m K) of tunnelling, which was calculated again with the walls' scattering added to the modes' widths. The values by axis within one grain include tunnelling.", "Tunnelling isn't calculated again for the mean values without four-phonon scattering and with one isotope of each element, but is held at 0.56 W/(m K).", "By the fitted force constants, the lowest optical mode at Γ is 71 cm⁻¹, with 60% of its kinetic energy on Eu, 16% on Ta and 14% on Ho; and the lowest mode of the waves that double the cell, at q = (0, 0, 1/2), is 50 cm⁻¹, with 48% of its kinetic energy on Eu, 22% on Ho and 19% on Ta. A mode can be low because its atoms are heavy, so these shares needn't show which atom is held most loosely.", "At 600 K its phonons are strongly damped. Heat then also shifts their frequencies, which is left out, and can change the value by a third or more.", "A separate calculation of its harmonic spectrum, by frozen waves, found no imaginary mode at its own wavevectors.", "The remaining notes are on the crystal's structure and ground state.", "Learned potentials relaxed some other structures of this formula and put them higher, and DFT didn't calculate them, so one may still be lower.", "Going by its formulas, the lowest mixture of competing phases holds more trivalent Eu than the crystal does. r²SCAN binds that ion too weakly, and so puts the crystal too low against that mixture.", "A further run in VASP shows that spin–orbit coupling may open, close or invert a gap in the ground state."]}, "run_times": {"this_property": ["Drawing of randomly displaced supercells: 3 s on 4 vCPUs (AMD EPYC).", "Our DFT code, r²SCAN single point, 74 runs (spin-polarised): from 22 s (60 atoms, 6 k-points) to 1.9 min (100 atoms, 12 k-points) on 16 vCPUs, summing to 72 min.", "Our DFT code, PBEsol+U single point (20 atoms, 36 k-points, spin-polarised): 39 s on 4 vCPUs (AMD EPYC).", "Our DFT code, PBEsol+U single point (20 atoms, 150 k-points, spin-polarised): 44 s on 16 vCPUs (AMD EPYC).", "Our DFT code, PBEsol+U relaxation (20 atoms, 36 k-points, spin-polarised, 8 steps): 1.9 min on 16 vCPUs (AMD EPYC).", "Our DFT code, PBEsol+U single point with band energies, 3 runs (20 atoms, 150 k-points, spin-polarised): from 49 s (bands at 10 k-points) to 77 s (bands at 97 k-points) on 16 vCPUs (AMD EPYC), summing to 3.0 min.", "Our DFT code, PBEsol+U DFPT permittivity and Born charges with their ground state (20 atoms, 36 k-points, 144-point k-mesh for the field's response in a reduced basis, spin-polarised): 5.0 min on 16 vCPUs (AMD EPYC).", "phono3py and FourPhonon, phonon Boltzmann transport with three-phonon scattering and randomly sampled four-phonon processes, after a fit of force constants to given forces (20 atoms, 315 three-phonon q-points): 5.5 min on 16 vCPUs (AMD EPYC).", "Together these used 24 vCPU-hours."]}}